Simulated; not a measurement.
{"formula": "Sn4Bi", "space_group": "P2_1/c", "property": "Bader charges", "method": {"name": "r²SCAN+rVV10, with Bader's analysis of the density", "program": "our DFT code", "known_error": "In our tests on over 100 crystals, our DFT code's and VASP's mean charges of an element differed by 0.01 e in the median, and by about 0.3 e at most, in perchlorates, where our DFT code's match a calculation with all the electrons."}, "notes": ["A Bader charge is not an oxidation state: in a salt it's usually smaller, and in an alloy it also counts how the atoms share the space.", "Our own script averages the atoms' charges, and gives any maximum of the density on a bond between two like atoms of a non-metal or metalloid to those atoms.", "Electrons between the atoms, as in an electride, count as an atom's unless the density has a maximum there.", "The values leave out spin–orbit coupling."], "structure": {"cell": {"a": 6.696, "b": 6.991, "c": 6.953, "beta": 118.34}, "sites": [["Sn", "4e", 0.2188, 0.0891, 0.682], ["Sn", "4e", 0.3832, 0.7049, 0.9352], ["Bi", "2a", 0, 0, 0]], "relaxed_in": "r²SCAN+rVV10", "starting_structure": "a calculated one from the Alexandria database"}, "values": {"mean_charges_e": {"Sn": 0.03, "Bi": -0.13}, "mean_basin_volumes_Å3": {"Sn": 27.8, "Bi": 32.1}}, "ground_state": {"method": "r²SCAN+rVV10", "program": "our DFT code", "energy_above_hull_meV_per_atom": 129, "magnetic_order": "none"}, "run_times": {"this_property": ["Our DFT code, r²SCAN+rVV10 single point with Bader charges (10 atoms, 7×7×7 k-mesh): 24 s on 16 vCPUs (Intel Xeon)."]}}